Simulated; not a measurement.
{"formula": "ZrGe2", "space_group": "Fddd", "property": "Bader charges", "method": {"name": "r²SCAN, with Bader's analysis of the density", "program": "our DFT code", "known_error": "In our tests on over 100 crystals, our DFT code's and VASP's mean charges of an element differed by 0.01 e in the median, and by about 0.3 e at most, in perchlorates, where our DFT code's match a calculation with all the electrons."}, "notes": ["A Bader charge is not an oxidation state: in a salt it's usually smaller, and in an alloy it also counts how the atoms share the space.", "Our own script averages the atoms' charges, and gives any maximum of the density on a bond between two like atoms of a non-metal or metalloid to those atoms.", "Electrons between the atoms, as in an electride, count as an atom's unless the density has a maximum there."], "structure": {"origin_choice": 2, "cell": {"a": 5.27, "b": 8.995, "c": 9.16}, "sites": [["Zr", "8a", 0.125, 0.125, 0.125], ["Ge", "16f", 0.125, 0.4642, 0.125]], "relaxed_in": "r²SCAN", "starting_structure": "a calculated one from the Alexandria database"}, "values": {"mean_charges_e": {"Zr": 1.4, "Ge": -0.7}, "mean_basin_volumes_Å3": {"Zr": 14.6, "Ge": 19.8}}, "ground_state": {"method": "r²SCAN", "program": "our DFT code", "energy_above_hull_meV_per_atom": 90, "magnetic_order": "none"}, "notes_on_the_results": {"notes": ["The remaining notes are on the crystal's structure and ground state.", "The crystal lies 90 meV per atom above another structure of this formula, a measured one (COD 2310672) in space group Cmcm."]}, "run_times": {"this_property": ["Our DFT code, r²SCAN single point with Bader charges (6 atoms, 864 k-points): 17 s on 4 vCPUs (AMD EPYC)."]}}